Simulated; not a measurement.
{"formula": "CrMnRh2", "space_group": "Cmmm", "property": "altermagnetism and spin splitting", "method": {"name": "r²SCAN", "program": "dft", "known_error": "Its classing of a given order agreed with a second analysis for all 137 antiferromagnets in our tests, so it is as sure as the calculated order and structure."}, "notes": ["In the calculated order, spins are opposed in all of the Cr–Mn pairs at 2.73 Å and in all of the Cr–Cr pairs at 2.74 Å. The real crystal's pattern can be another.", "The remaining notes are on the crystal's structure and ground state.", "r²SCAN puts the magnetic metals Cr, Fe and Co too low in energy beside many of their compounds, so one that has been made can seem unstable, most of all where that element is among its competing phases.", "r²SCAN can give a metal moments that are too large, or that the real one lacks, and can choose the wrong order."], "structure": {"cell": {"a": 5.466, "b": 7.273, "c": 2.736}, "sites": [["Cr", "2a", 0, 0, 0], ["Mn", "2b", 0.5, 0, 0], ["Rh", "4f", 0.25, 0.25, 0.5]], "relaxed_in": "r²SCAN", "starting_structure": "a calculated one from the Alexandria database"}, "values": {"is_altermagnet": false, "largest_spin_moment_within_a_sphere_μB": 3.63}, "ground_state": {"method": "r²SCAN", "program": "dft", "energy_above_hull_meV_per_atom": 3, "magnetic_order": "antiferromagnetic"}, "notes_on_the_results": {"notes": ["It isn't an altermagnet, since a translation takes one spin's atoms to the other's, which makes the two spins' bands the same at every k-point. None of the orders that were searched is one."]}}